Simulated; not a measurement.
{"formula": "Tl2AgIrCl6", "space_group": "Fm-3m", "property": "band gap", "method": {"name": "HSE06, without phonons or spin–orbit coupling, but for the values that name the coupling", "program": "dft", "known_error": "We have no test on such crystals, and in our tests on nine compounds of Pd, Pt or Ir without moments, none an oxide, fluoride or chloride, HSE06 missed the measured gap by 0.3 eV on average, either way."}, "notes": ["In our tests on eight semiconductors of Ru or Ir, HSE06's gaps were 0.3 eV wider than measured on average, and r²SCAN's were the nearer in six.", "The change that spin–orbit coupling makes to the gap is from HSE06 made self-consistent with it.", "In our tests on five halides of Tl or Pb, HSE06's gap with the coupling was 0.4 to 1.0 eV narrower than the measured one."], "structure": {"cell": {"a": 9.929}, "sites": [["Tl", "8c", 0.25, 0.25, 0.25], ["Ag", "4a", 0, 0, 0], ["Ir", "4b", 0.5, 0.5, 0.5], ["Cl", "24e", 0.2635, 0, 0]], "relaxed_in": "r²SCAN+rVV10", "starting_structure": "a calculated one from the Alexandria database"}, "values": {"band_gap_eV": 2.19, "gap_type": "direct", "valence_top_at": "X", "conduction_bottom_at": "X", "least_direct_gap_eV": 2.19, "band_gap_with_spin_orbit_eV": 1.99, "least_direct_gap_with_spin_orbit_eV": 1.99}, "ground_state": {"method": "r²SCAN+rVV10", "program": "dft", "energy_above_hull_meV_per_atom": 18, "band_gap_eV": 1.12, "band_gap_with_spin_orbit_eV": 0.89, "magnetic_order": "none"}, "run_times": {"this_property": ["HSE06 single point with band energies (10 atoms, 4×4×4 k-mesh, bands at 1 k-point): 23 s on 16 vCPUs (Intel Xeon).", "HSE06 single point (10 atoms, 16 k-points): 8 s on 16 vCPUs (Intel Xeon).", "HSE06+SOC single point (10 atoms, 16 k-points): 52 s on 16 vCPUs (Intel Xeon).", "Together these used 22 vCPU-minutes."]}}